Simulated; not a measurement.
{"formula": "CdS", "space_group": "P6_3mc", "property": "Pockels effect", "method": {"name": "r²SCAN perturbation theory for χ⁽²⁾, the Raman tensors and the Born charges, and r²SCAN+rVV10 finite displacements for the vibrations at Γ, in a clamped cell at 0 K and at low optical frequency", "program": "The DFT code, with our own scripts for combining those by Veithen, Gonze and Ghosez's formula", "known_error": "In our tests on ten bulk crystals with gaps over 1.5 eV in r²SCAN, a main entry was typically 16% from the measured one and 0.6 to 1.3 times it, but three or four times off against films of AlN and GaN, and other entries were rougher."}, "notes": ["r is in Voigt's notation, with x along a and z along c. Symmetry gives the entries that aren't listed, and all change sign in the inverted crystal.", "Each largest value is over all polarisations of the light and directions of the field. The field's sense, which isn't given, is the one that makes r positive, and its parts' signs follow that.", "A field E changes the refractive index n by −n³rE/2.", "The remaining notes are on the crystal's structure and ground state.", "A crystal with this formula and space group has been made, but this one began from another, predicted structure, and needn't have the same arrangement of atoms.", "The gap in r²SCAN+rVV10 is typically 20 to 30% too narrow, by our tests."], "structure": {"cell": {"a": 4.141, "c": 13.489}, "sites": [["Cd", "2a", 0, 0, 0], ["Cd", "2b", "1/3", "2/3", 0.2502], ["S", "2a", 0, 0, 0.188], ["S", "2b", "1/3", "2/3", 0.4382]], "relaxed_in": "r²SCAN+rVV10", "starting_structure": "a calculated one from the Alexandria database"}, "values": {"largest_r_pm_per_V": 3.28, "largest_n3r_pm_per_V": 41.8, "largest_n3r_over_the_permittivity_along_the_field_pm_per_V": 4.66, "of_the_largest_r": {"light_polarised": "along c", "field": "along c", "electrons_part_pm_per_V": 1.95, "ions_part_pm_per_V": 1.33, "clamped_permittivity_along_the_field": 8.97, "vibrations_that_give_most": [{"frequency_cm-1": 232, "part_pm_per_V": 1.33, "kinetic_energy": "78% on S and 22% on Cd"}]}, "r_pm_per_V": {"r33": -3.28, "r13": 1.71, "r51": 1.67}, "electrons_parts_pm_per_V": {"r33": -1.95, "r13": 1.04, "r51": 1.04}, "ions_parts_pm_per_V": {"r33": -1.33, "r13": 0.67, "r51": 0.63}, "refractive_indices_for_light_polarised": {"across c": 2.33, "along c": 2.336}}, "measured": ["Measured on CdS (hexagonal, P63mc): refractive index 2.336 (at 1000 nm, in the basal plane).", "Measured on CdS (hexagonal, P63mc): refractive index 2.529 (at 589 nm, along c, 298 K).", "Measured on CdS (hexagonal, P63mc): refractive index 2.32 (single crystal, at 1150 nm, in the basal plane).", "Measured on CdS (greenockite, P63mc): refractive index 2.529 (at 589 nm, along c, 293 K).", "Measured on CdS (hexagonal, P63mc): refractive index 2.506 (at 589 nm, in the basal plane, 298 K).", "Measured on CdS (greenockite, P63mc): refractive index 2.529 (at 589 nm, along c)."], "ground_state": {"method": "r²SCAN+rVV10", "program": "dft", "energy_above_hull_meV_per_atom": 0, "magnetic_order": "none"}, "notes_on_the_results": {"notes": ["The electrons' response keeps r²SCAN's own gap, which is about 1.6 eV on its k-mesh, though a mesh can miss the band edges. The cell is clamped, as above its acoustic resonances, so the part that a piezoelectric strain adds is left out.", "The product n³r is largest for about the same light and field as r.", "The ratio of n³r to the clamped permittivity along the field is largest for about the same light and field as r."]}, "run_times": {"this_property": ["r²SCAN DFPT Raman tensors and χ⁽²⁾ with their ground state (8 atoms, 72 k-points, 576-point k-mesh for the density and further k-points of its own for the field's response): 3.1 min on 16 vCPUs (AMD EPYC).", "r²SCAN+rVV10 finite-difference Γ-point phonons with their ground state (8 atoms, 98 k-points): 21 s on 16 vCPUs (AMD EPYC).", "r²SCAN DFPT permittivity and Born charges with their ground state (8 atoms, 98 k-points, 300-point k-mesh for the density and further k-points of its own for the field's response): 57 s on 4 vCPUs (AMD EPYC).", "Together these used 59 vCPU-minutes."]}}